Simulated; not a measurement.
{"formula": "Sr5Ca3Si4", "space_group": "Pm", "property": "second-order optical susceptibility", "method": {"name": "r²SCAN perturbation theory to third order, for the electrons at low frequency with the ions held", "program": "The DFT code, with our own scripts for the figures over directions", "known_error": "The error of these figures isn't known, since our tests against measurement counted no such run."}, "notes": ["The response has local fields but no excitons, and keeps r²SCAN's own gap, which is about 0.7 eV on its k-mesh, though a mesh can miss the band edges."], "caution": "Some of these results are doubtful; see the notes after them.", "values": {"powder_d_pm_per_V": null, "largest_d_with_pump_and_harmonic_polarised_alike_pm_per_V": null}, "structure": {"cell": {"a": 8.112, "b": 4.983, "c": 9.218, "beta": 90.7}, "sites": [["Sr", "1a", 0, 0, 0], ["Sr", "1a", 0.1273, 0, 0.3999], ["Sr", "1a", 0.4943, 0, 0.1363], ["Sr", "1b", 0.4601, 0.5, 0.4981], ["Sr", "1b", 0.9493, 0.5, 0.649], ["Ca", "1a", 0.62, 0, 0.7482], ["Ca", "1b", 0.329, 0.5, 0.894], ["Ca", "1b", 0.8246, 0.5, 0.244], ["Si", "1a", 0.2434, 0, 0.7261], ["Si", "1a", 0.7327, 0, 0.4264], ["Si", "1b", 0.2084, 0.5, 0.2074], ["Si", "1b", 0.7077, 0.5, 0.9245]], "relaxed_in": "r²SCAN", "starting_structure": "a calculated one from the Materials Project"}, "ground_state": {"method": "r²SCAN", "program": "dft", "energy_above_hull_meV_per_atom": 4, "magnetic_order": "none"}, "notes_on_the_results": {"notes": ["This run failed a check, so its figures are only in these notes, as calculated, and aren't given as values. In r²SCAN the least direct gap is only 0.67 eV, under our limit of 0.7 eV, below which a response of third order depends strongly on the gap, and may not be converged.", "d = χ⁽²⁾/2 in pm/V, with x, y and z along a, b and c: d₁₁ = −29.8, d₃₂ = +26.6, d₃₃ = +9.65, d₁₂ = +9.51, d₁₃ = −7.55, d₃₁ = +1.92, and symmetry gives the rest.", "Kurtz and Perry's root mean square over orientations, as for a powder, is 23.7 pm/V. With the pump and its harmonic polarised alike, d reaches 33.3 pm/V, at θ = 54° from z and φ = 83° from x.", "The electrons' refractive index at low frequency is 3.464 for light polarised at θ = 11° from z and φ = 0° from x; 3.524 along b; 3.528 at θ = 79° from z and φ = 180° from x (x lies along a, and z is normal to a and b). Miller's ratio, the powder's d over the cube of the mean susceptibility of 11.3, is 0.016 pm/V. The run bounds its own numerical error at 0.03 pm/V in an entry of d.", "The remaining notes are on the crystal's structure and ground state.", "At its size, the gap in r²SCAN is typically 20 to 40% too narrow, by our tests, and can be under half the real one."]}, "run_times": {"this_property": ["r²SCAN DFPT Raman tensors and χ⁽²⁾ with their ground state (12 atoms, 45 k-points, 250-point k-mesh for the density and further k-points of its own for the field's response): 37 min on 16 vCPUs (Intel Xeon)."]}}